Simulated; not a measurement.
{"formula": "NiFe2O4", "space_group": "Imma", "property": "refractive index and optical absorption", "method": {"name": "r²SCAN+U by independent particles, moved to HSE06's gap, without excitons, local fields, phonons or spin–orbit coupling", "program": "dft", "known_error": "We have no test on magnets, and in our tests on 54 other crystals with direct gaps over 1.2 eV, it missed the refractive index measured below the gap by 3% on average."}, "notes": ["In a magnet one shift for all transitions is crude, and those within an ion's own shell, which colour many such crystals, are missing.", "The onsets share the error of HSE06's gap. In our tests on 44 magnetic insulators of 3d metals, HSE06 missed the measured gap, mostly an edge of absorption, by 0.7 eV on average, and was usually too wide.", "The remaining notes are on the crystal's structure and ground state.", "In our tests on oxides, the gap in r²SCAN with a U missed measured ones by 0.5 eV on average, and was about as often too wide as too narrow.", "r²SCAN+U can choose the wrong magnetic order, or give one to a crystal that really has none."], "structure": {"cell": {"a": 5.931, "b": 5.904, "c": 8.333}, "sites": [["Ni", "4a", 0, 0, 0], ["Fe", "4c", 0.25, 0.25, 0.25], ["Fe", "4e", 0, 0.25, 0.6211], ["O", "8h", 0, 0.0145, 0.2481], ["O", "8i", 0.2411, 0.25, 0.0095]], "relaxed_in": "r²SCAN+U (U = 2.4 eV on Ni and 2.5 eV on Fe)", "starting_structure": "a calculated one from the Materials Project"}, "values": {"refractive_index_at_long_wavelengths": 2.26, "electronic_permittivity": 5.1, "refractive_index_at_589_nm": 2.39, "refractive_index_at_589_nm_by_polarisation": {"along a": 2.43, "along b": 2.33, "along c": 2.4}, "birefringence_at_long_wavelengths": 0.07, "birefringence_at_589_nm": 0.095, "abbe_number": 12, "onset_of_direct_absorption_at_1_per_μm_eV": 3.15, "onset_above_band_gap_eV": 0.56, "onset_of_direct_absorption_at_10_per_μm_eV": 3.54, "direct_absorption_at_589_nm_per_μm": 0, "efficiency_of_an_ideal_solar_cell_0.5_μm_thick_by_direct_absorption_percent": 2.5}, "measured": ["Measured on NiFe2O4 (spinel, Fd-3m): electronic permittivity 7 (at 5000 nm, real part at about 5 um, above lattice modes, infrared optical constants).", "Measured on NiFe2O4 (trevorite, Fd-3m): refractive index 2.3 (at 589 nm)."], "ground_state": {"method": "r²SCAN+U", "program": "dft", "energy_above_hull_meV_per_atom": 0, "magnetic_order": "ferrimagnetic"}, "notes_on_the_results": {"notes": ["Every transition is moved up by 0.76 eV, which makes the least direct gap 3.11 eV, as in HSE06. The band gap in HSE06 is 2.59 eV, and without a phonon or the flip of a spin nothing is absorbed between the two.", "The transition across r²SCAN+U's least direct gap, at Γ, is weak: its Kane energy 2|p|²/m is 0.54 eV, as a mean over polarisations (0.46 along a, 0.85 along b and 0.30 along c). That is summed over the 3 transitions within about 0.03 eV of the lowest. The first transition at that point whose mean Kane energy is 1 eV or more lies 1.83 eV higher.", "The polarisations' onsets lie close together: their spread, from where one reaches 1 per μm to where all do, is 0.06 eV.", "Up to 10 eV, the mean ε₂, smoothed, has peaks of 7.1 at 5.0 eV and 5.4 at 5.8 eV.", "Sunlight (AM1.5G) offers 5.1 mA/cm² above the band gap of 2.59 eV, of which a film 500 nm thick on a mirror, with no reflection at its front, absorbs 1.2 by direct transitions. With only the radiative loss of a perfect absorber with that gap, a film's efficiency would be 2.5%."]}, "run_times": {"this_property": ["HSE06 single point with band energies (14 atoms, 48 k-points, bands at 4 k-points, spin-polarised): 21 s on 16 vCPUs (AMD EPYC).", "r²SCAN+U single point with independent-particle optics (14 atoms, 300 k-points, 66 empty bands, spin-polarised): 6.9 min on 16 vCPUs (AMD EPYC).", "r²SCAN+U single point with independent-particle optics (14 atoms, 300 k-points, 1 k-point for the optics, 50 empty bands, spin-polarised): 1.9 min on 4 vCPUs (Intel Xeon 6975P-C).", "Together these used 2.1 vCPU-hours."]}}